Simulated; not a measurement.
{"material": "amorphous SiO₂/largely crystalline HfO₂ with an oxide layer of 75% Ta and 25% In", "family": "dipole layers between amorphous silica and largely crystalline hafnia", "design": {"dopant": "In", "codopant": "Ta", "share": 75}, "added_cations_1e14_per_cm2": {"In": 1.81, "Ta": 5.44}, "method": "Learned potentials made this structure. NEP89 quenched the two films, and PET-MAD relaxed them, and then, with every mass set to 25 u, melted the middle of the stack at 5000 K, held it at 3200 K for 4.5 ps, cooled it to 1400 K in 9 ps and then to 100 K, and relaxed it. r²SCAN at 500 eV (PAW, Γ point, dipole correction) then relaxed it for up to 12 steps, towards 0.12 eV/Å. Atoms tagged 0 stayed where the potentials put them, and those tagged 2 moved as one body. The undoped stacks' and crystalline oxides' values were calculated beforehand in the DFT code, with the same PAW files. A threshold shift is the vacuum step of a blank, which is the same stack with a layer of HfO₂, less this stack's.", "check_against_measurements": "This method missed its check: for six elements, differences between mean shifts were 0.32 V off, where 0.25 was allowed and predicting no change gives 0.44. That supports a large change's direction, and not its size. The other quantities are unchecked. No measured shift was compared for In.", "limits": "There is no silicon channel, gate metal or fixed charge, and the layer was put at the interface by hand. The potentials have no explicit long-range electrostatics. PET-MAD's energies favour large dipoles more than r²SCAN's do, so it probably exaggerates differences between layers. The slab's free faces can set its gap. The melt's height is fixed by an assumed volume for each oxide, which the added thickness mostly repeats.", "note": "This is one small glass. Its step scatters from glass to glass by 0.6 to 1.2 V, depending on the layer, so only the mean of many is a prediction. A state's shares are as the DFT code divides it among the atoms, and another division would give other shares.", "zero_of_the_shifts": "The blank only adds HfO₂ to HfO₂, which should shift nothing, yet its vacuum step lies 0.26 ± 0.05 V from that of the stack with no layer, for an unknown cause. So the zero of these shifts is unsure by about that much, and those from the blank were mostly more negative than the measured ones. This layer's mean shift is negative from the blank and positive from the stack with no layer, so the calculation doesn't show which way it moves a threshold.", "threshold_shift_of_all_cells_V": {"mean": -0.148, "standard_error": 0.063, "cells": 125, "mean_from_the_stack_with_no_layer": 0.108}, "r2SCAN": {"vacuum_step_hafnia_less_silica_eV": -1.416, "slab_gap_eV": 3.955, "highest_filled_state_shares": {"O": 0.95, "Si": 0.0, "Hf": 0.04, "Ta": 0.02, "In": 0.0}, "lowest_empty_state_shares": {"O": 0.45, "Si": 0.01, "Hf": 0.09, "Ta": 0.24, "In": 0.2}, "threshold_shift_V": 0.065, "largest_force_left_eV_per_angstrom": 0.077, "dopants": {"In": {"effective_coordination_number": 5.15, "oxygen_bond_angstrom": 2.139, "share_of_its_oxygens_on_Si": 0.09, "share_of_its_oxygens_on_Hf": 0.55}, "Ta": {"effective_coordination_number": 4.82, "oxygen_bond_angstrom": 1.922, "share_of_its_oxygens_on_Si": 0.15, "share_of_its_oxygens_on_Hf": 0.58}}, "Si_O_Si_bridges": 45, "oxygens_on_one_Si": 6, "O_O_bonds": 0}, "structure_from_the_learned_potentials": {"cell_angstrom": [10.5, 10.5, 29.0], "elements": "O O O O Si O O Si O Si O Si O O O O O Si Si O O Si Si Si O Si O O O Si O O O Si Si O O O Si O Si O O Si O Si O O Si O O O O O Si O O O O O O Si O Si Si O O O Si O O Si O O Hf O O O O O Hf O Hf Hf O O O Hf Hf O Hf Hf O O Hf Hf O O O O O O O O O Hf O O Hf Hf O O O O O O O Hf O O O Hf Hf Hf O Hf Hf O O O Hf O O O Hf O O O Hf O Hf O Hf O Ta Ta O O O O In O Ta O O O O O Ta O O O Ta O O Ta In O O O", "tags": "11101010110011101010101001111111010100000111000000000001100111001111000111221212221211212222211111112212122121221211212111211122221221122111212211111111111111111111111111", "positions_angstrom": [[2.66, 5.676, 11.261], [7.837, 8.379, 9.49], [9.855, 2.102, 11.892], [5.884, 2.443, 5.318], [0.215, 1.363, 13.042], [0.564, 1.267, 5.233], [7.166, 3.742, 16.944], [8.22, 1.629, 8.118], [8.716, 6.061, 9.296], [3.866, 5.232, 10.218], [4.979, 0.571, 7.083], [3.121, 4.092, 7.5], [7.058, 10.351, 11.223], [0.764, 9.476, 9.712], [1.413, 8.068, 11.859], [8.508, 2.124, 5.078], [9.41, 9.19, 11.501], [9.2, 8.319, 5.695], [1.56, 8.35, 8.831], [8.0, 7.351, 5.089], [5.584, 1.288, 9.387], [5.835, 0.018, 8.336], [7.855, 8.907, 11.049], [1.862, 1.843, 8.595], [3.276, 1.653, 5.449], [4.428, 7.794, 8.877], [8.493, 1.899, 9.661], [3.14, 4.974, 8.817], [10.38, 6.009, 11.533], [1.306, 6.605, 11.071], [9.917, 4.006, 10.089], [1.13, 6.919, 9.477], [7.012, 6.582, 7.366], [9.165, 5.314, 10.671], [3.934, 6.487, 5.988], [3.092, 8.58, 9.306], [9.583, 1.3, 7.315], [5.411, 6.386, 5.293], [4.66, 1.943, 6.267], [0.157, 7.94, 5.046], [6.974, 6.236, 5.765], [0.964, 0.114, 12.275], [3.091, 1.877, 9.649], [9.861, 2.436, 10.328], [1.915, 0.639, 7.503], [9.534, 1.0, 5.711], [1.792, 3.168, 7.632], [2.84, 7.321, 5.128], [8.152, 7.243, 8.326], [7.395, 0.229, 7.93], [2.162, 9.77, 5.242], [4.149, 7.168, 7.429], [7.429, 4.682, 5.446], [3.195, 5.057, 6.213], [1.643, 8.293, 5.625], [4.634, 3.806, 10.566], [4.785, 6.58, 9.936], [9.048, 9.944, 5.444], [7.467, 2.858, 7.36], [4.834, 1.412, 11.744], [6.225, 5.475, 14.071], [6.377, 1.015, 12.138], [4.41, 3.12, 7.357], [1.981, 0.748, 5.858], [4.539, 2.139, 10.306], [0.6, 1.758, 9.574], [5.489, 9.016, 8.758], [1.192, 2.462, 13.71], [7.337, 3.072, 5.752], [9.196, 7.953, 7.298], [1.437, 8.235, 7.222], [0.502, 9.372, 11.334], [0.905, 1.192, 16.566], [0.529, 8.884, 20.111], [2.23, 0.466, 23.526], [0.477, 6.864, 23.951], [3.578, 1.005, 17.019], [2.233, 9.712, 21.942], [8.85, 8.399, 18.285], [5.731, 9.72, 21.939], [9.229, 0.467, 23.524], [5.73, 7.193, 22.139], [9.011, 9.721, 19.752], [5.73, 0.47, 23.523], [5.827, 8.26, 18.249], [7.238, 0.271, 19.309], [5.73, 1.943, 22.133], [7.686, 2.021, 18.322], [7.481, 8.306, 22.422], [7.481, 4.424, 23.896], [5.73, 5.719, 23.527], [0.482, 3.052, 22.424], [3.981, 4.423, 23.899], [0.422, 3.334, 20.202], [7.455, 6.968, 17.808], [0.543, 2.242, 18.258], [3.056, 9.081, 17.999], [2.245, 3.406, 18.327], [0.696, 8.99, 17.125], [9.568, 0.707, 14.071], [0.48, 4.422, 23.896], [9.231, 7.188, 22.13], [1.921, 0.988, 19.086], [7.483, 6.866, 23.949], [7.444, 8.518, 20.421], [7.481, 3.056, 22.422], [2.23, 7.185, 22.136], [3.632, 4.209, 15.164], [3.979, 8.304, 22.426], [8.971, 4.624, 16.346], [7.48, 9.674, 23.897], [0.479, 9.672, 23.893], [7.652, 3.271, 20.239], [2.23, 1.935, 22.135], [4.242, 0.466, 19.731], [3.982, 8.401, 20.307], [3.978, 6.865, 23.954], [5.726, 4.276, 19.761], [9.231, 1.938, 22.135], [6.487, 0.474, 13.694], [0.482, 4.264, 16.1], [2.221, 4.851, 19.794], [3.98, 3.056, 22.424], [4.044, 7.143, 18.039], [3.31, 7.173, 16.104], [2.474, 9.747, 19.848], [2.23, 5.716, 23.528], [5.73, 4.471, 21.941], [3.979, 1.615, 23.95], [3.981, 9.674, 23.9], [1.745, 4.177, 14.65], [7.479, 1.617, 23.948], [9.228, 9.716, 21.939], [9.388, 5.864, 18.038], [5.743, 9.537, 19.821], [9.231, 4.465, 21.938], [0.48, 1.613, 23.954], [0.403, 5.879, 20.141], [9.287, 4.685, 19.8], [4.495, 7.795, 13.655], [9.23, 5.718, 23.522], [5.773, 2.328, 18.923], [0.481, 8.302, 22.421], [2.232, 4.464, 21.943], [3.817, 2.062, 18.529], [5.388, 4.337, 15.96], [2.275, 9.428, 14.867], [9.561, 0.988, 18.932], [8.033, 6.342, 15.999], [9.318, 3.372, 18.097], [0.324, 7.38, 18.451], [7.148, 2.438, 12.201], [2.86, 7.623, 14.43], [5.542, 6.081, 16.915], [6.128, 3.127, 14.632], [7.632, 8.905, 15.059], [1.814, 6.088, 13.965], [7.223, 5.654, 19.358], [7.921, 0.198, 14.868], [3.863, 3.292, 20.311], [7.226, 7.844, 12.043], [7.994, 4.981, 11.744], [2.003, 10.161, 16.604], [7.74, 0.99, 16.514], [8.773, 3.974, 14.375], [7.281, 4.011, 13.31], [6.578, 7.482, 13.908], [4.255, 5.688, 19.517], [2.166, 6.413, 18.429], [4.581, 3.673, 17.521]]}, "structure_after_r2SCAN": {"cell_angstrom": [10.5, 10.5, 29.0], "elements": "O O O O Si O O Si O Si O Si O O O O O Si Si O O Si Si Si O Si O O O Si O O O Si Si O O O Si O Si O O Si O Si O O Si O O O O O Si O O O O O O Si O Si Si O O O Si O O Si O O Hf O O O O O Hf O Hf Hf O O O Hf Hf O Hf Hf O O Hf Hf O O O O O O O O O Hf O O Hf Hf O O O O O O O Hf O O O Hf Hf Hf O Hf Hf O O O Hf O O O Hf O O O Hf O Hf O Hf O Ta Ta O O O O In O Ta O O O O O Ta O O O Ta O O Ta In O O O", "tags": "11101010110011101010101001111111010100000111000000000001100111001111000111221212221211212222211111112212122121221211212111211122221221122111212211111111111111111111111111", "positions_angstrom": [[2.692, 5.65, 11.217], [7.81, 8.334, 9.475], [9.877, 2.136, 11.834], [5.884, 2.443, 5.318], [0.257, 1.326, 12.922], [0.564, 1.267, 5.233], [7.321, 3.639, 16.705], [8.22, 1.629, 8.118], [8.767, 6.044, 9.234], [3.919, 5.209, 10.209], [4.979, 0.571, 7.083], [3.121, 4.092, 7.5], [6.921, 10.125, 11.158], [0.737, 9.404, 9.659], [1.396, 8.014, 11.809], [8.508, 2.124, 5.078], [9.399, 9.207, 11.459], [9.2, 8.319, 5.695], [1.569, 8.289, 8.82], [8.0, 7.351, 5.089], [5.594, 1.284, 9.393], [5.835, 0.018, 8.336], [7.867, 8.78, 11.043], [1.862, 1.843, 8.595], [3.276, 1.653, 5.449], [4.442, 7.777, 8.879], [8.497, 1.91, 9.653], [3.184, 4.955, 8.82], [10.392, 5.924, 11.491], [1.314, 6.542, 11.037], [10.027, 3.979, 9.937], [1.14, 6.846, 9.442], [7.012, 6.582, 7.366], [9.224, 5.241, 10.556], [3.934, 6.487, 5.988], [3.09, 8.518, 9.338], [9.583, 1.3, 7.315], [5.411, 6.386, 5.293], [4.66, 1.943, 6.267], [0.157, 7.94, 5.046], [6.974, 6.236, 5.765], [0.998, 0.089, 12.147], [3.094, 1.9, 9.636], [9.893, 2.425, 10.266], [1.915, 0.639, 7.503], [9.534, 1.0, 5.711], [1.792, 3.168, 7.632], [2.84, 7.321, 5.128], [8.152, 7.243, 8.326], [7.395, 0.229, 7.93], [2.162, 9.77, 5.242], [4.149, 7.168, 7.429], [7.429, 4.682, 5.446], [3.195, 5.057, 6.213], [1.643, 8.293, 5.625], [4.661, 3.774, 10.6], [4.837, 6.554, 9.918], [9.048, 9.944, 5.444], [7.467, 2.858, 7.36], [4.753, 1.292, 11.721], [6.28, 5.185, 13.862], [6.282, 0.806, 12.073], [4.41, 3.12, 7.357], [1.981, 0.748, 5.858], [4.534, 2.11, 10.315], [0.609, 1.674, 9.562], [5.475, 9.017, 8.743], [1.31, 2.387, 13.519], [7.337, 3.072, 5.752], [9.196, 7.953, 7.298], [1.437, 8.235, 7.222], [0.496, 9.326, 11.275], [1.097, 0.998, 16.178], [0.72, 8.66, 19.669], [2.414, 0.224, 23.102], [0.661, 6.622, 23.527], [3.782, 0.827, 16.63], [2.417, 9.47, 21.518], [9.043, 8.26, 17.835], [5.915, 9.478, 21.515], [9.413, 0.225, 23.1], [5.914, 6.951, 21.716], [9.21, 9.502, 19.354], [5.914, 0.227, 23.099], [6.004, 8.15, 17.827], [7.467, 0.111, 19.091], [5.914, 1.701, 21.709], [7.881, 1.832, 18.053], [7.665, 8.064, 21.998], [7.665, 4.182, 23.472], [5.914, 5.477, 23.103], [0.666, 2.81, 22.0], [4.165, 4.181, 23.475], [0.604, 3.118, 19.802], [7.606, 6.835, 17.473], [0.724, 2.041, 17.872], [3.205, 8.922, 17.617], [2.417, 3.205, 17.908], [0.911, 8.743, 16.583], [9.624, 0.654, 13.927], [0.664, 4.18, 23.472], [9.415, 6.946, 21.706], [2.109, 0.811, 18.715], [7.667, 6.624, 23.525], [7.628, 8.26, 19.977], [7.665, 2.814, 21.998], [2.414, 6.943, 21.712], [3.784, 4.034, 14.945], [4.163, 8.062, 22.002], [9.111, 4.459, 16.013], [7.664, 9.432, 23.473], [0.663, 9.43, 23.469], [7.822, 3.08, 19.831], [2.414, 1.693, 21.711], [4.407, 0.256, 19.365], [4.171, 8.184, 19.862], [4.162, 6.623, 23.53], [5.885, 4.079, 19.271], [9.415, 1.696, 21.711], [6.443, 0.25, 13.602], [0.617, 4.178, 15.807], [2.407, 4.637, 19.384], [4.164, 2.813, 22.0], [4.212, 6.992, 17.727], [3.494, 7.073, 15.786], [2.653, 9.56, 19.452], [2.414, 5.473, 23.104], [5.914, 4.229, 21.517], [4.163, 1.373, 23.526], [4.165, 9.431, 23.476], [1.916, 4.081, 14.404], [7.663, 1.374, 23.524], [9.412, 9.474, 21.515], [9.511, 5.726, 17.65], [5.945, 9.373, 19.43], [9.415, 4.223, 21.514], [0.664, 1.371, 23.53], [0.588, 5.666, 19.704], [9.465, 4.509, 19.408], [4.773, 7.54, 13.425], [9.414, 5.476, 23.098], [5.939, 2.056, 18.541], [0.665, 8.059, 21.998], [2.416, 4.222, 21.519], [3.988, 1.849, 18.164], [5.549, 4.15, 15.683], [2.593, 9.344, 14.447], [9.764, 0.77, 18.539], [8.138, 6.199, 15.595], [9.513, 3.192, 17.719], [0.519, 7.198, 17.967], [7.136, 2.178, 12.02], [3.094, 7.494, 14.097], [5.708, 5.93, 16.61], [6.259, 2.847, 14.456], [7.831, 8.758, 14.925], [1.969, 5.973, 13.732], [7.402, 5.483, 19.001], [7.978, 0.042, 14.665], [4.036, 3.08, 19.904], [7.432, 7.62, 12.027], [8.028, 4.776, 11.543], [2.213, 9.982, 16.185], [7.778, 0.824, 16.294], [8.865, 3.752, 14.102], [7.349, 3.76, 13.076], [6.853, 7.178, 13.912], [4.409, 5.504, 19.183], [2.347, 6.21, 18.021], [4.767, 3.575, 17.322]]}, "run_times": ["melt and quench of 2 cells with the learned potential PET-MAD, 64 runs (170 atoms): 2,376 to 5,275 s each on 4 vCPUs (AMD EPYC, Intel Xeon).", "r²SCAN relaxation, 128 runs (170 atoms): 103 to 959 s each on 16 vCPUs (AMD EPYC, Intel Xeon).", "HSE06 single point, 4 runs (170 atoms): 453 to 756 s each on 16 vCPUs (AMD EPYC, Intel Xeon)."]}